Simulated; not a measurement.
{"material": "amorphous SiO₂/largely crystalline HfO₂ with an oxide layer of 75% Sn and 25% Ga", "family": "dipole layers between amorphous silica and largely crystalline hafnia", "design": {"dopant": "Sn", "codopant": "Ga", "share": 25}, "added_cations_1e14_per_cm2": {"Ga": 1.81, "Sn": 5.44}, "method": "Learned potentials made this structure. NEP89 quenched the two films, and PET-MAD relaxed them, and then, with every mass set to 25 u, melted the middle of the stack at 5000 K, held it at 3200 K for 4.5 ps, cooled it to 1400 K in 9 ps and then to 100 K, and relaxed it. r²SCAN at 500 eV (PAW, Γ point, dipole correction) then relaxed it for up to 12 steps, towards 0.12 eV/Å. Atoms tagged 0 stayed where the potentials put them, and those tagged 2 moved as one body. The undoped stacks' and crystalline oxides' values were calculated beforehand in the DFT code, with the same PAW files. A threshold shift is the vacuum step of a blank, which is the same stack with a layer of HfO₂, less this stack's.", "check_against_measurements": "This method missed its check: for six elements, differences between mean shifts were 0.32 V off, where 0.25 was allowed and predicting no change gives 0.44. That supports a large change's direction, and not its size. The other quantities are unchecked. No measured shift was compared for Ga. No measured shift was compared for Sn.", "limits": "There is no silicon channel, gate metal or fixed charge, and the layer was put at the interface by hand. The potentials have no explicit long-range electrostatics. PET-MAD's energies favour large dipoles more than r²SCAN's do, so it probably exaggerates differences between layers. The slab's free faces can set its gap. The melt's height is fixed by an assumed volume for each oxide, which the added thickness mostly repeats.", "note": "This is one small glass. Its step scatters from glass to glass by 0.6 to 1.2 V, depending on the layer, so only the mean of many is a prediction. A state's shares are as the DFT code divides it among the atoms, and another division would give other shares.", "zero_of_the_shifts": "The blank only adds HfO₂ to HfO₂, which should shift nothing, yet its vacuum step lies 0.26 ± 0.05 V from that of the stack with no layer, for an unknown cause. So the zero of these shifts is unsure by about that much, and those from the blank were mostly more negative than the measured ones.", "threshold_shift_of_all_cells_V": {"mean": 0.114, "standard_error": 0.069, "cells": 120, "mean_from_the_stack_with_no_layer": 0.375}, "r2SCAN": {"vacuum_step_hafnia_less_silica_eV": -2.491, "slab_gap_eV": 3.147, "highest_filled_state_shares": {"Si": 0.03, "O": 0.96, "Hf": 0.0, "Sn": 0.01, "Ga": 0.0}, "lowest_empty_state_shares": {"Si": 0.02, "O": 0.59, "Hf": 0.05, "Sn": 0.3, "Ga": 0.04}, "threshold_shift_V": 0.47, "largest_force_left_eV_per_angstrom": 0.1, "dopants": {"Ga": {"effective_coordination_number": 4.32, "oxygen_bond_angstrom": 1.904, "share_of_its_oxygens_on_Si": 0.43, "share_of_its_oxygens_on_Hf": 0.43}, "Sn": {"effective_coordination_number": 4.67, "oxygen_bond_angstrom": 2.01, "share_of_its_oxygens_on_Si": 0.33, "share_of_its_oxygens_on_Hf": 0.5}}, "Si_O_Si_bridges": 42, "oxygens_on_one_Si": 12, "O_O_bonds": 0}, "structure_from_the_learned_potentials": {"cell_angstrom": [10.5, 10.5, 29.0], "elements": "Si O O Si O O Si O O O O O O O O O O O Si Si O Si O O O O Si Si O O Si O O Si Si O Si O Si Si O O O O Si Si O O O O O O O Si Si O O O Si Si Si O O Si O O O Si O O O Si O Hf Hf O Hf O O O Hf O O Hf O O O O O O Hf Hf Hf O O O O Hf O Hf Hf O O Hf Hf O O Hf O Hf Hf O Hf O Hf O Hf O O O O O Hf O O Hf O O O Hf O O O O O O O O O O O Hf O Hf Sn Sn Sn Sn O Sn O Sn O O O O O O O O Ga O O O Ga O O", "tags": "11011001011100100110111101100100010001010000011110010010001101101000101011122212211221222112121122221112122112222112111122112212112121122122111211111111111111111111111", "positions_angstrom": [[4.467, 8.211, 10.23], [3.685, 6.882, 9.635], [6.627, 9.704, 5.352], [0.051, 0.664, 11.392], [6.949, 6.025, 14.449], [6.718, 4.893, 7.546], [4.509, 2.993, 8.259], [5.882, 2.916, 9.077], [7.6, 8.615, 7.644], [1.952, 3.156, 13.125], [4.655, 3.983, 13.301], [6.035, 8.339, 9.819], [5.556, 5.339, 5.209], [1.045, 4.351, 5.869], [3.9, 9.655, 9.746], [8.348, 3.036, 8.209], [1.243, 9.675, 5.483], [7.553, 4.332, 10.267], [0.338, 6.018, 10.887], [0.204, 8.68, 6.259], [4.113, 6.617, 13.761], [8.159, 0.374, 13.563], [6.739, 0.254, 12.817], [0.36, 7.294, 9.872], [4.457, 6.346, 7.328], [9.295, 0.41, 12.386], [3.784, 8.158, 13.369], [7.862, 9.688, 6.429], [9.864, 2.401, 6.172], [0.729, 4.616, 10.199], [4.021, 10.445, 8.368], [7.293, 3.114, 5.761], [2.915, 6.08, 5.236], [0.985, 3.05, 9.867], [3.371, 5.82, 8.391], [4.822, 3.277, 6.679], [7.117, 3.914, 8.79], [0.458, 9.949, 10.374], [1.555, 5.878, 6.125], [7.888, 5.831, 10.73], [3.652, 4.265, 8.808], [3.831, 10.454, 5.248], [1.917, 5.953, 7.706], [3.85, 1.557, 8.458], [6.113, 4.17, 6.207], [2.489, 1.949, 12.188], [7.908, 6.636, 9.331], [1.361, 6.293, 12.094], [4.223, 8.276, 11.821], [1.891, 1.73, 6.101], [5.171, 9.845, 7.387], [2.353, 2.523, 10.624], [8.015, 0.734, 6.917], [0.844, 2.901, 6.606], [9.091, 8.15, 15.0], [9.223, 9.119, 5.751], [2.683, 10.059, 7.533], [0.941, 3.118, 8.219], [10.351, 8.777, 9.449], [7.502, 8.189, 9.17], [2.395, 0.167, 6.046], [3.9, 1.311, 12.63], [4.7, 9.232, 14.218], [8.362, 2.306, 6.738], [1.357, 0.79, 12.334], [4.749, 7.971, 5.329], [0.517, 7.113, 5.868], [4.431, 6.442, 5.714], [8.758, 8.981, 9.818], [0.293, 8.938, 7.866], [10.355, 2.021, 10.472], [5.069, 9.499, 5.788], [9.457, 7.206, 13.737], [6.545, 2.181, 19.638], [9.24, 0.394, 18.246], [3.794, 9.149, 21.972], [4.911, 7.4, 22.261], [6.276, 0.397, 23.733], [10.373, 7.352, 20.108], [3.792, 5.654, 21.972], [4.909, 0.399, 22.258], [7.738, 5.814, 18.105], [8.426, 9.552, 14.556], [7.575, 9.143, 23.361], [3.794, 2.151, 21.97], [7.8, 3.837, 19.636], [9.044, 5.646, 21.973], [6.32, 2.143, 21.775], [8.719, 0.393, 23.783], [0.222, 8.314, 15.474], [8.979, 7.491, 18.358], [2.326, 9.147, 23.365], [1.17, 5.729, 19.633], [3.47, 3.901, 23.785], [10.185, 2.352, 18.338], [5.278, 3.91, 20.178], [8.719, 3.892, 23.782], [4.909, 3.902, 22.258], [8.724, 7.395, 23.789], [7.571, 2.142, 23.359], [3.896, 0.69, 18.384], [5.219, 2.227, 18.038], [2.333, 0.194, 19.514], [2.324, 2.15, 23.36], [3.883, 7.143, 18.336], [1.028, 3.9, 23.734], [9.046, 9.143, 21.972], [1.304, 8.942, 19.678], [5.065, 7.507, 16.576], [10.163, 7.395, 22.264], [10.159, 3.894, 22.259], [1.075, 9.138, 21.781], [7.574, 5.644, 23.361], [2.345, 8.394, 17.782], [6.566, 9.295, 19.604], [3.475, 7.402, 23.791], [1.122, 2.048, 19.676], [7.638, 7.502, 19.881], [3.209, 10.448, 16.5], [5.151, 9.567, 18.065], [6.322, 9.141, 21.777], [6.282, 7.395, 23.735], [6.664, 5.779, 16.33], [2.756, 5.389, 18.357], [6.278, 3.898, 23.733], [2.323, 5.65, 23.364], [10.386, 0.358, 20.053], [1.07, 2.143, 21.777], [7.927, 9.282, 18.069], [9.063, 4.01, 18.052], [6.322, 5.645, 21.776], [0.029, 0.499, 16.66], [1.072, 5.644, 21.779], [0.369, 3.93, 20.165], [7.748, 1.824, 17.717], [3.47, 0.401, 23.783], [9.043, 2.142, 21.969], [1.744, 5.671, 15.012], [1.032, 7.394, 23.74], [1.028, 0.399, 23.734], [5.096, 0.504, 20.112], [6.474, 5.598, 19.72], [8.377, 7.388, 16.259], [10.16, 0.394, 22.259], [3.983, 3.848, 17.595], [5.677, 5.604, 13.088], [2.95, 4.28, 14.335], [0.924, 7.012, 13.866], [10.43, 9.002, 18.186], [6.903, 2.342, 15.942], [2.472, 7.335, 19.998], [1.354, 9.598, 16.467], [8.125, 4.068, 16.32], [9.314, 5.869, 11.442], [6.639, 6.355, 11.603], [5.626, 3.964, 16.054], [5.137, 7.349, 19.955], [7.669, 0.492, 19.901], [2.272, 8.497, 13.821], [2.79, 2.541, 18.697], [5.163, 0.521, 13.626], [5.237, 5.463, 18.042], [10.27, 5.675, 18.148], [2.972, 3.307, 16.027], [4.89, 9.396, 16.125], [8.156, 1.695, 14.534], [5.61, 0.755, 15.493]]}, "structure_after_r2SCAN": {"cell_angstrom": [10.5, 10.5, 29.0], "elements": "Si O O Si O O Si O O O O O O O O O O O Si Si O Si O O O O Si Si O O Si O O Si Si O Si O Si Si O O O O Si Si O O O O O O O Si Si O O O Si Si Si O O Si O O O Si O O O Si O Hf Hf O Hf O O O Hf O O Hf O O O O O O Hf Hf Hf O O O O Hf O Hf Hf O O Hf Hf O O Hf O Hf Hf O Hf O Hf O Hf O O O O O Hf O O Hf O O O Hf O O O O O O O O O O O Hf O Hf Sn Sn Sn Sn O Sn O Sn O O O O O O O O Ga O O O Ga O O", "tags": "11011001011100100110111101100100010001010000011110010010001101101000101011122212211221222112121122221112122112222112111122112212112121122122111211111111111111111111111", "positions_angstrom": [[4.511, 8.204, 10.205], [3.698, 6.886, 9.64], [6.627, 9.704, 5.352], [0.195, 0.802, 11.333], [7.212, 6.43, 14.265], [6.718, 4.893, 7.546], [4.509, 2.993, 8.259], [5.874, 2.936, 9.098], [7.6, 8.615, 7.644], [1.955, 3.219, 13.176], [4.559, 4.341, 13.123], [6.072, 8.335, 9.799], [5.556, 5.339, 5.209], [1.045, 4.351, 5.869], [3.92, 9.65, 9.751], [8.348, 3.036, 8.209], [1.243, 9.675, 5.483], [7.62, 4.359, 10.238], [0.376, 6.114, 10.913], [0.204, 8.68, 6.259], [4.324, 6.949, 14.003], [8.331, 0.77, 13.496], [6.931, 0.621, 12.725], [0.384, 7.421, 9.958], [4.457, 6.346, 7.328], [9.49, 0.609, 12.383], [4.007, 8.416, 13.385], [7.862, 9.688, 6.429], [9.864, 2.401, 6.172], [0.807, 4.764, 10.151], [4.021, 10.445, 8.368], [7.293, 3.114, 5.761], [2.915, 6.08, 5.236], [1.058, 3.193, 9.846], [3.371, 5.82, 8.391], [4.822, 3.277, 6.679], [7.117, 3.914, 8.79], [0.488, 10.083, 10.298], [1.555, 5.878, 6.125], [7.947, 5.847, 10.727], [3.652, 4.265, 8.808], [3.831, 10.454, 5.248], [1.917, 5.953, 7.706], [3.85, 1.557, 8.458], [6.113, 4.17, 6.207], [2.584, 2.121, 12.153], [8.015, 6.68, 9.345], [1.434, 6.372, 12.111], [4.36, 8.258, 11.821], [1.891, 1.73, 6.101], [5.171, 9.845, 7.387], [2.438, 2.728, 10.62], [8.015, 0.734, 6.917], [0.844, 2.901, 6.606], [9.338, 8.651, 14.871], [9.223, 9.119, 5.751], [2.683, 10.059, 7.533], [0.941, 3.118, 8.219], [10.361, 8.866, 9.446], [7.547, 8.214, 9.173], [2.395, 0.167, 6.046], [4.042, 1.59, 12.577], [4.921, 9.582, 14.105], [8.362, 2.306, 6.738], [1.551, 0.869, 12.213], [4.749, 7.971, 5.329], [0.517, 7.113, 5.868], [4.431, 6.442, 5.714], [8.771, 9.065, 9.812], [0.293, 8.938, 7.866], [10.451, 2.18, 10.492], [5.069, 9.499, 5.788], [9.675, 7.82, 13.525], [7.025, 2.655, 19.456], [9.715, 0.887, 18.057], [4.31, 9.649, 21.796], [5.428, 7.9, 22.085], [6.793, 0.898, 23.557], [10.862, 7.845, 19.929], [4.309, 6.154, 21.796], [5.425, 0.899, 22.082], [8.202, 6.288, 17.962], [8.571, 10.036, 14.601], [8.091, 9.643, 23.185], [4.31, 2.652, 21.794], [8.289, 4.296, 19.444], [9.561, 6.146, 21.796], [6.837, 2.644, 21.598], [9.235, 0.893, 23.607], [0.448, 8.732, 15.401], [9.43, 7.968, 18.188], [2.843, 9.648, 23.189], [1.643, 6.228, 19.438], [3.986, 4.401, 23.608], [10.648, 2.841, 18.157], [5.776, 4.387, 20.006], [9.235, 4.392, 23.606], [5.425, 4.402, 22.082], [9.24, 7.895, 23.613], [8.088, 2.643, 23.183], [4.354, 1.176, 18.184], [5.703, 2.724, 17.796], [2.799, 0.673, 19.294], [2.84, 2.65, 23.184], [4.36, 7.632, 18.182], [1.544, 4.4, 23.558], [9.562, 9.643, 21.796], [1.78, 9.431, 19.502], [5.554, 7.977, 16.444], [10.679, 7.895, 22.088], [10.675, 4.395, 22.083], [1.591, 9.638, 21.605], [8.09, 6.144, 23.185], [2.724, 8.741, 17.561], [7.046, 9.779, 19.428], [3.992, 7.902, 23.615], [1.595, 2.549, 19.496], [8.136, 8.003, 19.72], [3.588, 10.856, 16.378], [5.541, 9.982, 17.953], [6.839, 9.641, 21.601], [6.798, 7.895, 23.559], [7.073, 6.287, 16.173], [3.226, 5.878, 18.181], [6.794, 4.398, 23.557], [2.84, 6.15, 23.188], [10.874, 0.863, 19.882], [1.587, 2.643, 21.6], [8.383, 9.764, 17.886], [9.51, 4.498, 17.836], [6.838, 6.145, 21.6], [0.474, 0.947, 16.458], [1.588, 6.144, 21.603], [0.87, 4.43, 19.983], [8.19, 2.27, 17.53], [3.986, 0.901, 23.607], [9.56, 2.642, 21.793], [1.693, 5.911, 14.922], [1.549, 7.894, 23.564], [1.544, 0.9, 23.558], [5.576, 1.029, 19.915], [6.949, 6.062, 19.548], [8.672, 7.792, 16.095], [10.676, 0.894, 22.083], [4.409, 4.331, 17.379], [5.757, 5.845, 13.159], [2.901, 4.537, 14.215], [1.079, 7.354, 13.772], [10.879, 9.508, 18.038], [7.192, 2.796, 15.831], [2.971, 7.847, 19.833], [1.739, 9.982, 16.279], [8.447, 4.529, 16.182], [9.362, 5.895, 11.488], [6.651, 6.353, 11.538], [5.941, 4.441, 15.801], [5.636, 7.815, 19.79], [8.152, 0.975, 19.734], [2.482, 8.788, 13.787], [3.302, 3.036, 18.584], [5.36, 0.875, 13.524], [5.691, 5.916, 17.87], [10.724, 6.162, 17.972], [3.238, 3.725, 15.956], [5.296, 9.83, 15.987], [8.354, 2.166, 14.357], [5.925, 1.134, 15.385]]}, "run_times": ["melt and quench of 2 cells with the learned potential PET-MAD, 64 runs (167 atoms): 2,105 to 6,058 s each on 4 vCPUs (AMD EPYC, Intel Xeon).", "r²SCAN relaxation, 128 runs (167 atoms): 113 to 1,350 s each on 16 vCPUs (AMD EPYC, Intel Xeon).", "HSE06 single point, 4 runs (167 atoms): 551 to 1,048 s each on 16 vCPUs (Intel Xeon)."]}